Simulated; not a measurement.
{"formula": "Mg2MnNbO6", "space_group": "P1", "property": "magnetic ordering temperature, exchange couplings and magnons", "method": {"name": "r²SCAN+U (U = 1.7 eV on Mn) fit to collinear orders' energies, with a classical Monte Carlo", "program": "The DFT code and UppASD 6.0.2", "known_error": "On oxides and fluorides with a U it was mostly too low, and came within a quarter of the measured ordering temperature for 7 of 9 in our first test but only 1 of 11 in a second, where it gave 0.1 to 2 times the measured one, and it was far too high for a ferromagnetic iodide."}, "notes": ["These values belong to the calculated collinear order, which may well not be the real one, and another order would have others.", "The couplings are from the energies of collinear orders, with the relaxed crystal held. 40 runs were made, in cells of up to 40 atoms. The k-meshes have 24 to 60 points.", "The model leaves out anisotropy, which can hold a collinear order against a small gain.", "The Curie–Weiss temperature is much rougher than an ordering temperature, and can have the wrong sign where couplings compete.", "A coupling's neighbours are the number of such pairs that an atom of its first site has, on average.", "With the same couplings, quantum spins S would have mean-field and Curie–Weiss temperatures (S + 1)/S times as large as these classical ones.", "With a U the couplings and magnons may still be too strong. Classical spins order too low, which can hide that in the temperature.", "The remaining notes are on the crystal's structure and ground state.", "In our tests on oxides, the gap in r²SCAN with a U missed measured ones by 0.5 eV on average, and was about as often too wide as too narrow.", "r²SCAN+U can choose the wrong magnetic order, or give one to a crystal that really has none."], "caution": "Some of these results are doubtful; see the notes after them.", "structure": {"cell": {"a": 5.053, "b": 5.159, "c": 5.419, "alpha": 62.55, "beta": 89.64, "gamma": 61.61}, "sites": [["Mg", "1a", 0, 0, 0], ["Mg", "1a", 0.5013, 0.0086, 0.4863], ["Mn", "1a", 0.7852, 0.4325, 0.3635], ["Nb", "1a", 0.2866, 0.4274, 0.8632], ["O", "1a", 0.0676, 0.5264, 0.1635], ["O", "1a", 0.2127, 0.8783, 0.6967], ["O", "1a", 0.3905, 0.9503, 0.156], ["O", "1a", 0.5785, 0.2543, 0.6592], ["O", "1a", 0.6883, 0.2482, 0.1701], ["O", "1a", 0.9133, 0.5272, 0.6502]], "relaxed_in": "r²SCAN+U (U = 1.7 eV on Mn)", "starting_structure": "a calculated one from the Alexandria database"}, "values": {"neel_temperature_K": null, "mean_field_temperature_K": null, "curie_weiss_temperature_K": 10, "model_keeps_the_order": false, "magnon_bandwidth_meV": null, "mean_spins_with_what_they_induce_μB": {"Mn": 4.0}, "chief_couplings": [{"pair": "Mn–Mn", "distance_Å": 5.05, "neighbours": 2, "spins": "parallel", "J_meV": 0.39}, {"pair": "Mn–Mn", "distance_Å": 5.16, "neighbours": 2, "spins": "opposed", "J_meV": -0.54}, {"pair": "Mn–Mn", "distance_Å": 5.23, "neighbours": 2, "spins": "opposed", "J_meV": -0.47}, {"pair": "Mn–Mn", "distance_Å": 5.42, "neighbours": 2, "spins": "opposed", "J_meV": 0.44}, {"pair": "Mn–Mn", "distance_Å": 5.5, "neighbours": 2, "spins": "parallel", "J_meV": 0.94}, {"pair": "Mn–Mn", "distance_Å": 5.59, "neighbours": 2, "spins": "parallel", "J_meV": 0.37}, {"pair": "Mn–Mn", "distance_Å": 7.39, "neighbours": 2, "spins": "opposed", "J_meV": 0.28}, {"pair": "Mn–Mn", "distance_Å": 7.43, "neighbours": 2, "spins": "opposed", "J_meV": 0.3}, {"pair": "Mn–Mn", "distance_Å": 7.78, "neighbours": 2, "spins": "opposed", "J_meV": -0.38}, {"pair": "Mn–Mn", "distance_Å": 9.14, "neighbours": 2, "spins": "parallel", "J_meV": -0.02}]}, "ground_state": {"method": "r²SCAN+U", "program": "dft", "energy_above_hull_meV_per_atom": 48, "magnetic_order": "antiferromagnetic"}, "notes_on_the_results": {"notes": ["They are fitted to E = −Σ J e·e over pairs of unit vectors, so a positive J favours parallel spins. There are 16 couplings, out to 9.1 Å, which take in those of longer bonds. Of the couplings, 6 are too small to tell from none, and taken as none. The fit misses the energies by 0.01 meV per spin, where those energies span 4.6 meV per spin.", "All of one atom's couplings add up to: Mn +4.11 meV. In such a sum each counts as positive where it favours this order. In the model, parallel spins lie 0.74 meV per spin above this order, with the structure held.", "Cooled in UppASD, the model ends in a spiral or canted state, 0.43 meV per spin below this order. That gain is 17.2% of the cooled state's energy. In that state the Mn–Mn pairs at 5.42 Å that are opposed in this order have a mean cosine of +0.38, and the Mn–Mn pairs at 7.43 Å that are opposed in this order have a mean cosine of +0.59.", "In a classical Monte Carlo (UppASD) the cooled state orders at 13 K, against 19 K in mean field. Since that state isn't the collinear order that was calculated, neither of its temperatures is given as a value."]}, "run_times": {"this_property": ["r²SCAN+U single point, 40 runs (spin-polarised): from 11 s (20 atoms, 48 k-points) to 34 s (40 atoms, 30 k-points) on 16 vCPUs (AMD EPYC), summing to 15 min.", "UppASD, classical Heisenberg Monte Carlo temperature scan with the model's ground state (2 spins and 20 couplings per cell, supercells of some thousands of spins): 31 s on 16 vCPUs (AMD EPYC).", "Together these used 4.3 vCPU-hours."]}}